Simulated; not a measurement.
{"title": "A matched pair for the selective deposition of HfO₂: HfCl₄, with Si(nPr)(OMe)₃ as the inhibitor, on oxidised Co and on SiO₂", "precursor": "HfCl₄ [hafnium tetrachloride]", "inhibitor": "Si(nPr)(OMe)₃ [trimethoxy(propyl)silane]", "co-reactant": "H₂O [water]", "series": ["Selective deposition: HfCl₄ [hafnium tetrachloride], after Si(nPr)(OMe)₃ [trimethoxy(propyl)silane], on two surfaces. The first is each member in turn, and the second is amorphous SiO₂ with 4.1 OH per nm²", "Selective deposition: HfCl₄ [hafnium tetrachloride], after each inhibitor, on two surfaces. The first is wurtzite CoO(0001) with 5.7 bridging OH per nm² (a model of cobalt's native oxide), and the second is amorphous SiO₂ with 4.1 OH per nm²"], "method": "Plane-wave PAW DFT, on periodic slabs. Learned potentials quenched any glass and proposed the poses and paths, and r²SCAN+rVV10 refined the lowest, so it gives the structures, bond lengths and charges. The other functionals' energies are single points on those structures, with hybrids only where the slab has a gap. A lower pose or path may exist, and only a few sorts of first reaction were searched. On a layer those were up to three sorts at what is left of the surface, and one attack on the inhibitor.", "known_errors": "Such calculations failed our test of whether they predict a measured selectivity. A kinetic rule, which we fixed beforehand, turned their energies into a call of growth on one surface, on the other, or with no selectivity. It was right for 22 of 50 published cases (44%), where always saying “no selectivity” is right for 25. Of the 25 selective cases it got 6 and had 3 backwards, and it called 9 of the other 25 selective. Where all the functionals agreed it was right for 19 of 38. On 24 further cases it got 11, as does that same guess. This tests the slabs, the energies and that rule together, and says nothing of any one energy's accuracy. The simpler comparisons of rates that are given here weren't tested themselves, and neither they nor the methods' agreement should be read as a forecast of whether or where a film grows. Each surface is one small, ideal patch, which is taken to stay as it is. A rate is that of the most reactive site that was found, however scarce, so a face with few such sites can seem as reactive as one with many. Steps, grain boundaries, dirt, later reactions, the precursor's decomposition in the gas and the growth of nuclei are left out, so a ratio of first steps' rates isn't a film's selectivity. This method's transition states missed our check against measurements: r²SCAN+rVV10 put 18 of 19, mostly of small molecules on silicon and metals, lower against the gas than experiments do, and was off by 0.38 eV on average (76% of their mean size, or 3.7 decades in a rate at 250 °C), and rev-vdW-DF2 by 0.30 eV (59%). A second check judged r²SCAN+rVV10's mean errors by pass marks that we fixed beforehand. Its measurements are mostly of small molecules, and its desorptions mostly of weakly bound ones, near 200 K. The 55 free-energy barriers to desorption from metals were 22% off, mostly too high, which passes, but is no better than guessing one value for all (rev-vdW-DF2 was 30% off, mostly too low, and misses). Without Au and Ag r²SCAN+rVV10's error is 32%, which would miss. The 31 on bare oxides and graphite were 18% off, which passes (rev-vdW-DF2 was 29% off, and misses). The 20 prefactors of desorption were 1.5 decades off, mostly too high, which only just passes, but is no better than guessing one value for all. The 16 free-energy barriers to a first reaction on metals were 26% off, mostly too low, which misses (rev-vdW-DF2 was 26% off, mostly too low, and misses). The 14 free-energy barriers to a layer's decomposition on metals were 51% off, mostly too high, which misses, and is no better than guessing one value for all (rev-vdW-DF2 was 50% off, and misses). The worst was four times too high, in a perfect layer that left its fragments no free site, and 3 more layers gave no value. The 10 chances that a precursor reacts at a collision were 4.2 decades off, too high in 8, which misses, and is no better than guessing one value for all (rev-vdW-DF2 was 4.0 decades off, too high in 8, and misses). About half of those references are our estimates from the dose that saturates a face, whereas the calculation is for its best site. The 12 chances that H₂ or CH₄ reacts at a collision with a metal were 1.6 decades off, too high in 12, which passes (rev-vdW-DF2 was 1.0 decades off, too high in 10, and passes). The 43 full layers' densities were 27% off, which misses. On metals the outcome was right for 42 of 43 molecules that react on heating, and 18 of 27 that leave whole, which misses. Another 5 of its slowest cases hadn't ended. No rate was checked for a precursor of Mo, Ru or Hf, on a native oxide, or for any precursor on a layer. On the cobalt oxide, rev-vdW-DF2 and optB88-vdW nearly close the slab's gap (to 0.1 and 0.2 eV, against 0.9 in r²SCAN+rVV10 and 2.6 in HSE06-D3(BJ)), so their values there deserve less trust. For two layers' loss by heat they put the products 0.4 to 1.1 eV (18 to 36%) below r²SCAN+rVV10's, where HSE06-D3(BJ) put them 0.3 eV above. The SiO₂ slab isn't in its lowest form. The values here count from the slab as it was prepared, unless they say otherwise.", "definitions": "Energies are electronic ones, in eV, with no zero-point term. A binding energy, a top and a reaction energy count from the surface and the molecule apart, and are negative where they lie lower. A reaction's top is its highest saddle, or what stands in for one, and its products may lie higher still. Its barrier is that top above the whole molecule's bound state, as it's given. No barrier was searched between that state and the gas or a path's start, so the desorption barrier is taken as the binding's size. A reaction's values are those of the site where its path was followed, and its product may lie lower at another. A table of the fastest reaction's rates takes each method's own fastest at each temperature. Where an earlier saddle is given, though, it does lie between the gas and the bound state, and the top is the highest after it. But on a layer each reaction's way in from the gas was followed too, and gives the top where it's the harder step. A layer's loss counts from the intact layer, with any co-reactant apart. It's that of one of the better-held molecules, so a weaker one may go sooner, and the last ones later. A method that has no value for it is given r²SCAN+rVV10's in the fates. Those and the uptakes are a freshly dosed layer's, before any co-reactant. A star marks what is bound to the surface, and ·H a molecule or ligand that has taken up a hydrogen.", "rates": {"about": "Rates are by transition-state theory, from each named method's energies on r²SCAN+rVV10's structures, with a value for each temperature. The spread is the range of the methods' logarithms. rev-vdW-DF2 and optB88-vdW are close kin, so their agreement shows little. Gases are ideal, with their translation, rigid rotation, symmetry number and spin. Calculated vibrations are r²SCAN+rVV10's harmonic ones, of the whole molecule and of the surface's light atoms that it engages. A small imaginary one counts as real, and any under 50 cm⁻¹ is raised to that. Vibrations from the clean face are r²SCAN+rVV10's harmonic ones for the same sort of state without the inhibitor, so they leave out any entropy that crowding takes. Estimated vibrations come from a rule of ours, which turns a gas's rigid motions into soft vibrations and is fitted to calculated ones, so their prefactors are only typical ones. On 919 calculated states, most of them outside that fit, it misses the free energy's thermal part by 12% on average (about 13-fold in a rate at 280 °C), and by far more with bulky ligands, so it's shifted to match a like calculated state where there is one. Every site is taken to cover 0.2 nm², to match the calculated one, to ignore its neighbours and to trap each molecule that strikes it while it's empty. Desorption follows from that by detailed balance. Where an earlier saddle lies between the gas and the bound molecule, desorption has to cross that too. “At once” marks a constant over kT/h, about 10¹³ s⁻¹, where this theory fails and no spread is given. A reaction's rate is how fast an unreacted site is converted for good, if that were its only reaction. A product can fall back until its by-product leaves, or until a further step uses it up, which is assumed to take a second. Only the time that a site spends unreacted is counted, so a rate can exceed that step's. A layer's group that leaves as a molecule counts as lost only once it's in the gas. The rate includes the wait for a molecule, so it can't exceed the collisions, and methods that all reach that limit may still differ on the barrier. Tunnelling, other conformers and a weakly bound molecule's free gliding are left out, so the spread isn't the whole error. These are single steps on an ideal face, and not rates of growth.", "celsius": [150, 250, 350], "pressures_Pa": {"precursor": 10, "inhibitor": 100, "co-reactant": 100}}, "surfaces": {"oxidised Co": {"is": "wurtzite CoO(0001) with 5.7 bridging OH per nm² (a model of cobalt's native oxide)", "note": "A real native oxide is disordered, has the metal beneath it, and is closer to Co(OH)₂ and rock-salt CoO, whose Co has six bonds. Wurtzite stands in for those because a rock-salt slab had several orbital states within about 0.1 eV, between which repeated runs differed. No Hubbard U is applied to Co.", "slab's_band_edges_from_the_vacuum_eV": {"r²SCAN+rVV10": {"highest_filled": -4.19, "lowest_empty": -3.25}, "HSE06-D3(BJ)": {"highest_filled": -5.26, "lowest_empty": -2.65}}}, "SiO₂": {"is": "amorphous SiO₂ with 4.1 OH per nm²", "note": "This is one patch of 1.5 nm² of one glass, whose sites differ from each other and from other patches'. It has strained small rings, and hollows about 5 Å deep.", "slab's_band_edges_from_the_vacuum_eV": {"r²SCAN+rVV10": {"highest_filled": -8.15, "lowest_empty": -1.93}, "HSE06-D3(BJ)": {"highest_filled": -9.09, "lowest_empty": -1.75}}}}, "precursor_on_the_clean_surfaces": {"SiO₂": {"whole_molecule": {"held_by": "2 bonds between its Hf and the face's O and 2 hydrogen bonds between its Cl and the face's H", "shortest_distances_Å": {"its Hf to the face's O": 2.32, "its Cl to the face's H": 2.36}, "its_most_stretched_bond": "Hf–Cl, by 6%", "bader_charge_of_the_bound_molecule_e": -0.04, "binding_energy_eV": {"r²SCAN+rVV10": -1.32, "rev-vdW-DF2": -1.03, "optB88-vdW": -1.28, "HSE06-D3(BJ)": -1.36, "ωB97M-V": -1.44, "spread": "0.41 eV (31%)"}, "vibrations": "calculated", "desorption": {"log10_prefactor_per_second_at_250_C": 17.4, "log10_rate_constant_per_second": {"r²SCAN+rVV10": [3.0, 5.7, 7.6], "rev-vdW-DF2": [6.4, 8.5, 9.9], "optB88-vdW": [3.5, 6.2, 8.0], "HSE06-D3(BJ)": [2.5, 5.4, 7.3], "ωB97M-V": [1.6, 6.7]}}}, "fastest_reaction_by_r²SCAN+rVV10_at_250_C": {"equation": "O–H* + HfCl₄ → O–HfCl₃* + HCl", "sort": "exchange of its Cl with the face's O–H", "lengths_at_its_top_Å": {"O–H, parting": 1.39, "H–Cl, forming": 1.43, "Hf–O, forming": 2.1}, "reaction_energy_with_the_by_product_in_the_gas_eV": {"r²SCAN+rVV10": -0.56, "rev-vdW-DF2": -0.43, "optB88-vdW": -0.59, "HSE06-D3(BJ)": -0.66, "ωB97M-V": -0.67, "spread": "0.24 eV (43%)"}, "desorption_barrier_of_the_by_product_eV": {"r²SCAN+rVV10": 0.5, "rev-vdW-DF2": 0.4, "optB88-vdW": 0.49, "HSE06-D3(BJ)": 0.43, "ωB97M-V": 0.49, "spread": "0.10 eV (20%)"}, "vibrations": "calculated", "log10_prefactor_per_second_at_250_C": 12.5}}}, "inhibitor_on_the_clean_surfaces": {"oxidised Co": {"cell": "1.40 nm², 120 atoms before the gas, 1×1 k-points and 540 eV", "doubts": ["Some of these results are doubtful; see the notes after them."], "whole_molecule": {"held_by": "1 bond between its Si and the face's O, 2 bonds between its O and the face's Co and 2 hydrogen bonds between its O and the face's H", "shortest_distances_Å": {"its Si to the face's O": 1.7, "its O to the face's Co": 2.07, "its O to the face's H": 1.8}, "its_most_stretched_bond": "Si–O, by 13%", "bader_charge_of_the_bound_molecule_e": 0.04, "binding_energy_eV": {"r²SCAN+rVV10": -1.51, "rev-vdW-DF2": -1.17, "optB88-vdW": -1.43, "HSE06-D3(BJ)": -1.45, "spread": "0.34 eV (23%)"}, "vibrations": "calculated"}, "fastest_reaction_by_r²SCAN+rVV10_at_250_C": {"equation": "O–H* + Si(nPr)(OMe)₃ → O–Si(nPr)(OMe)₂* + MeOH", "doubts": ["Some of these results are doubtful; see the notes after them."], "sort": "exchange of its OMe with the face's O–H", "lengths_at_its_top_Å": {"O–H, parting": 0.99, "Si–O, parting": 2.23, "H–O, forming": 2.86, "Si–O, forming": 1.64}, "reaction_energy_with_the_by_product_in_the_gas_eV": {"r²SCAN+rVV10": -0.9, "rev-vdW-DF2": -0.63, "optB88-vdW": -0.86, "HSE06-D3(BJ)": -0.93, "spread": "0.30 eV (33%)"}, "desorption_barrier_of_the_by_product_eV": {"r²SCAN+rVV10": 0.75, "rev-vdW-DF2": 0.57, "optB88-vdW": 0.67, "HSE06-D3(BJ)": 0.65, "spread": "0.18 eV (24%)"}, "vibrations": "calculated", "log10_prefactor_per_second_at_250_C": 13.1, "notes_on_the_results": {"doubts": ["Its path starts from a form in which a proton has moved. The bound molecule lies behind that too, so it counts in the rate from the gas, but not in the barrier from there. Another way might be lower."]}}, "other_reactions": [{"equation": "Si(nPr)(OMe)₃ → Si(nPr)(OMe)₂* + OMe*", "doubts": ["Some of these results are doubtful; see the notes after them."], "notes_on_the_results": {"doubts": ["At 250 °C its product mostly falls back.", "Another proposed path, which might be lower, came to nothing in DFT.", "Its reaction energy is that of a lower form of the product, to which no way was calculated."]}}], "notes_on_the_results": {"doubts": ["The face has rearranged under the bound molecule, in that 1 of its Co–O and 1 of its O–H bonds parted. The binding includes that, and no barrier to it was searched for."]}}, "SiO₂": {"whole_molecule": {"held_by": "2 hydrogen bonds between its O and the face's H", "shortest_distances_Å": {"its O to the face's H": 1.68}, "bader_charge_of_the_bound_molecule_e": 0.07, "binding_energy_eV": {"r²SCAN+rVV10": -1.42, "rev-vdW-DF2": -1.36, "optB88-vdW": -1.7, "HSE06-D3(BJ)": -1.54, "ωB97M-V": -1.47, "spread": "0.34 eV (24%)"}, "vibrations": "calculated", "desorption": {"log10_prefactor_per_second_at_250_C": 20.5, "log10_rate_constant_per_second": {"r²SCAN+rVV10": [4.8, 7.8, 9.9], "rev-vdW-DF2": [5.6, 8.5, 10.4], "optB88-vdW": [1.5, 5.2, 7.6], "HSE06-D3(BJ)": [3.4, 6.7, 8.9], "ωB97M-V": [4.3, 7.4, 9.5], "spread": [4.1, 3.3, 2.8]}}}, "fastest_reaction_by_r²SCAN+rVV10_at_250_C": {"equation": "O–H* + Si(nPr)(OMe)₃ → O–Si(nPr)(OMe)₂* + MeOH", "sort": "exchange of its OMe with the face's O–H", "lengths_at_its_top_Å": {"O–H, parting": 1.36, "Si–O, parting": 1.78, "H–O, forming": 1.08, "Si–O, forming": 2.09}, "reaction_energy_with_the_by_product_in_the_gas_eV": {"r²SCAN+rVV10": -0.9, "rev-vdW-DF2": -0.85, "optB88-vdW": -1.02, "HSE06-D3(BJ)": -1.0, "ωB97M-V": -0.91, "spread": "0.17 eV (19%)"}, "desorption_barrier_of_the_by_product_eV": {"r²SCAN+rVV10": 0.4, "rev-vdW-DF2": 0.32, "optB88-vdW": 0.43, "HSE06-D3(BJ)": 0.33, "ωB97M-V": 0.39, "spread": "0.11 eV (27%)"}, "vibrations": "calculated", "log10_prefactor_per_second_at_250_C": 12.0}}}, "inhibitor_layers": {"oxidised Co": {"form": "a layer of SiC₅H₁₃O₂ from Si(nPr)(OMe)₃, held by Si–O and O–Co bonds, in place of some of the face's H (Si(nPr)(OMe)₃ + H* → SiC₅H₁₃O₂* + CH₄O)", "doubts": ["Some of these results are doubtful; see the notes after them."], "molecules_in_the_cell": 4, "molecules_per_nm2": 2.8, "height_Å": 5.7, "bonds_to_the_face": {"Si–O": {"for_each_molecule": 1.0, "mean_Å": 1.58}, "O–Co": {"for_each_molecule": 1.0, "mean_Å": 2.07}}, "hydrogen_bonds": {"the face's O–H to its O": {"for_each_molecule": 0.8, "mean_Å": 1.89}}, "share_of_the_face_hidden_from_above": 0.98, "widest_opening_from_above_Å": 0.7, "widest_opening_with_one_missing_Å": 3.7, "face's_protons_left_in_the_cell": {"O–H": 4}, "energy_of_adding_the_first_eV": {"r²SCAN+rVV10": -0.99, "rev-vdW-DF2": -0.78, "optB88-vdW": -1.0, "HSE06-D3(BJ)": -1.06, "spread": "0.28 eV (28%)"}, "loss_by_heat": {"equation": "C₅H₁₃O₂Si* + H* → C₃H₈ + C₂H₆O₂Si*", "doubts": ["Some of these results are doubtful; see the notes after them."], "vibrations": "calculated", "notes_on_the_results": {"doubts": ["A stretch of its way has no located saddle, and a higher one may lie there."]}}, "loss_by_H₂O": {"equation": "C₅H₁₃O₃Si* + H₂O → C₅H₁₄O₃Si + OH*", "doubts": ["Some of these results are doubtful; see the notes after them."], "reaction_energy_with_the_by_product_in_the_gas_eV": {"r²SCAN+rVV10": 1.27, "rev-vdW-DF2": 1.14, "optB88-vdW": 1.51, "HSE06-D3(BJ)": 1.31, "spread": "0.37 eV (29%)"}, "vibrations": "calculated", "log10_rate_per_molecule_per_second": {"r²SCAN+rVV10": [-3.9, -1.4, -0.7], "rev-vdW-DF2": [-3.1, -2.2, -1.6], "optB88-vdW": [-6.8, -3.5, -1.5], "HSE06-D3(BJ)": [-4.5, -2.1, -1.3], "spread": [3.7, 2.1, 0.9]}, "notes_on_the_results": {"doubts": ["At the end of the path of C₅H₁₃O₃Si* + H₂O → C₅H₁₄O₃Si + OH*, what should leave has bonded to the rest of the co-reactant. So that state isn't the equation's products, and no energy is given for those on the surface."]}}, "notes_on_the_results": {"doubts": ["The layer with a hole lies 0.6 eV above the best packing of as many molecules, and one of its face's atoms is 1.6 Å from its place on the clean face. So the hole may be more reactive than a site that was never filled."]}}, "SiO₂": {"form": "a layer of SiC₅H₁₃O₂ from Si(nPr)(OMe)₃, held by Si–O bonds, in place of some of the face's H (Si(nPr)(OMe)₃ + H* → SiC₅H₁₃O₂* + CH₄O)", "molecules_in_the_cell": 4, "molecules_per_nm2": 2.8, "height_Å": 4.7, "bonds_to_the_face": {"Si–O": {"for_each_molecule": 1.0, "mean_Å": 1.64}}, "hydrogen_bonds": {"the face's O–H to its O": {"for_each_molecule": 0.2, "mean_Å": 1.66}}, "share_of_the_face_hidden_from_above": 0.97, "widest_opening_from_above_Å": 0.7, "widest_opening_with_one_missing_Å": 4.2, "face's_protons_left_in_the_cell": {"O–H": 2}, "energy_of_adding_the_first_eV": {"r²SCAN+rVV10": -0.97, "rev-vdW-DF2": -0.94, "optB88-vdW": -1.12, "HSE06-D3(BJ)": -1.1, "ωB97M-V": -1.0, "spread": "0.18 eV (19%)"}, "loss_by_heat": {"equation": "C₅H₁₃O₂Si* + H* → C₃H₈ + C₂H₆O₂Si*", "doubts": ["The step C₅H₁₃O₂Si* + H* → C₃H₈ + C₂H₆O₂Si* uses up a cell's 2 remaining acidic H, so by itself it can take at most 2 of its 4 molecules, and only thins the layer.", "Some of these results are doubtful; see the notes after them."], "vibrations": "calculated", "notes_on_the_results": {"doubts": ["A stretch of its way has no located saddle, and a higher one may lie there.", "The step C₅H₁₃O₃Si* + H* → C₅H₁₄O₃Si uses up a cell's 2 remaining acidic H, so by itself it can take at most 2 of its 4 molecules, and only thins the layer.", "The layer is crowded, in that its weakest molecule gains 0.3 eV less than a lone one in r²SCAN+rVV10. Any one molecule's loss can relieve that, so a fast loss may only thin the layer."]}}, "loss_by_H₂O": {"equation": "C₅H₁₃O₂Si* + H₂O → C₅H₁₄O₃Si + H*", "doubts": ["Some of these results are doubtful; see the notes after them."], "reaction_energy_with_the_by_product_in_the_gas_eV": {"r²SCAN+rVV10": 1.01, "rev-vdW-DF2": 0.88, "optB88-vdW": 1.29, "HSE06-D3(BJ)": 1.08, "ωB97M-V": 1.17, "spread": "0.41 eV (41%)"}, "vibrations": "calculated", "log10_rate_per_molecule_per_second": {"r²SCAN+rVV10": [-9.8, -7.7, -6.3], "rev-vdW-DF2": [-10.0, -7.9, -6.5], "optB88-vdW": [-10.1, -8.0, -6.5], "HSE06-D3(BJ)": [-11.5, -9.1, -7.5], "ωB97M-V": [-11.2, -8.8, -7.3], "spread": [1.7, 1.4, 1.2]}, "notes_on_the_results": {"doubts": ["The layer is crowded, in that its weakest molecule gains 0.3 eV less than a lone one in r²SCAN+rVV10. Any one molecule's loss can relieve that, so a fast loss may only thin the layer."]}}, "notes_on_the_results": {"doubts": ["By r²SCAN+rVV10 this form wouldn't be taken up in 100 s at 100 Pa and then stay for a second, between 100 and 300 °C, so the layer may not form."]}}}, "precursor_on_a_full_layer": {"SiO₂": {"note": "These take the layer as given, though r²SCAN+rVV10 doesn't show it to stay at 150 or 250 or 350 °C.", "whole_molecule": {"held_by": "bonding of its Hf to an inhibitor's O", "shortest_distances_Å": {"its Hf to an inhibitor's O": 2.26}, "height_of_its_Hf_above_the_undisturbed_layer's_highest_heavy_atom_Å": 0.4, "bader_charge_of_the_bound_molecule_e": -0.06, "binding_energy_eV": {"r²SCAN+rVV10": -0.94, "rev-vdW-DF2": -0.78, "optB88-vdW": -1.01, "HSE06-D3(BJ)": -0.94, "ωB97M-V": -1.05, "spread": "0.27 eV (29%)"}, "vibrations": "estimated", "desorption": {"log10_prefactor_per_second_at_250_C": 19.0, "log10_rate_constant_per_second": {"r²SCAN+rVV10": [7.6, 9.8, 11.3], "rev-vdW-DF2": [9.6, 11.4, 12.6], "optB88-vdW": [6.9, 9.2, 10.8], "HSE06-D3(BJ)": [7.7, 9.9, 11.4], "ωB97M-V": [6.3, 8.8, 10.4], "spread": [3.3, 2.6, 2.2]}}}, "fastest_reaction_by_r²SCAN+rVV10_at_250_C": {"equation": "O–H* + HfCl₄ → O–HfCl₃* + HCl", "doubts": ["Some of these results are doubtful; see the notes after them."], "sort": "exchange of its Cl with the face's O–H", "lengths_at_its_top_Å": {"H–Cl, forming": 1.7, "Hf–O, forming": 2.22}, "reaction_energy_with_the_by_product_in_the_gas_eV": {"r²SCAN+rVV10": 0.27, "rev-vdW-DF2": 0.54, "optB88-vdW": 0.38, "HSE06-D3(BJ)": 0.27, "ωB97M-V": -0.01, "spread": "0.55 eV (204%)"}, "desorption_barrier_of_the_by_product_eV": {"r²SCAN+rVV10": 0.41, "rev-vdW-DF2": 0.32, "optB88-vdW": 0.44, "HSE06-D3(BJ)": 0.35, "ωB97M-V": 0.37, "spread": "0.12 eV (29%)"}, "vibrations": "calculated and from the clean face and estimated", "log10_prefactor_per_second_at_250_C": 13.1, "notes_on_the_results": {"doubts": ["Its saddle wasn't followed down to the reactants and the products."]}}, "other_reactions": [{"equation": "O–[C₅H₁₃O₂Si]* + HfCl₄ → O–HfCl₃* + [C₅H₁₃O₂Si]Cl, where the inhibitor's group is in square brackets", "doubts": ["Some of these results are doubtful; see the notes after them."], "r²SCAN+rVV10": {"reaction_energy_with_the_by_product_in_the_gas_eV": -0.13}, "notes_on_the_results": {"doubts": ["In the learned potential its products didn't keep the equation's bonds while they lay together on the surface, so only their energy apart is given.", "Other bonds changed too, or an inhibitor was pushed up, and the energies include that."]}}]}}, "precursor_on_a_layer_with_one_molecule_missing": {"oxidised Co": {"cell": "1.40 nm², with 180 atoms in the slab and its layer, 1×1 k-points and a cutoff of 540 eV", "doubts": ["Some of these results are doubtful; see the notes after them."], "not_searched": ["The products of an attack across the Si–O bond that anchors the inhibitor didn't keep their bonds as DFT relaxed them."], "whole_molecule": {"held_by": "bonding of its Hf to the face's O, bonding of its Cl to the face's Co and hydrogen bonding of its Cl to the face's H", "shortest_distances_Å": {"its Cl to the face's Co": 2.3, "its Hf to the face's O": 1.92}, "height_of_its_Hf_above_the_undisturbed_layer's_highest_heavy_atom_Å": -3.2, "bader_charge_of_the_bound_molecule_e": -0.29, "binding_energy_eV": {"r²SCAN+rVV10": -3.38, "rev-vdW-DF2": -2.87, "optB88-vdW": -3.2, "HSE06-D3(BJ)": -3.54, "spread": "0.67 eV (20%)"}, "vibrations": "estimated", "desorption": {"log10_prefactor_per_second_at_250_C": 17.9, "log10_rate_constant_per_second": {"r²SCAN+rVV10": [-21.7, -14.1, -9.0], "rev-vdW-DF2": [-15.7, -9.3, -4.9], "optB88-vdW": [-19.6, -12.4, -7.5], "HSE06-D3(BJ)": [-23.6, -15.7, -10.3], "spread": [7.9, 6.4, 5.4]}}}, "fastest_reaction_by_r²SCAN+rVV10_at_250_C": {"equation": "HfCl₄ → HfCl₃* + Cl*", "doubts": ["Some of these results are doubtful; see the notes after them."], "sort": "scission of its Hf–Cl bond", "vibrations": "from the clean face and estimated", "notes_on_the_results": {"doubts": ["A constrained structure stands in for its transition state, so its rate is rough. By r²SCAN+rVV10 at 250 °C its product mostly falls back, so its rate rests on the assumed further step, and would be higher if that is quicker.", "No top was located before its product, and none is given. A constrained structure beyond that product stands in for one in its rates, which would be about the same without it.", "The search met a form of the layer that lies 0.60 eV below the one that it was given, and its energies count from that.", "Other bonds changed too, or an inhibitor was pushed up, and the energies include that."]}}, "other_reactions": [{"equation": "O–H* + HfCl₄ → O–HfCl₃* + HCl", "doubts": ["Some of these results are doubtful; see the notes after them."], "r²SCAN+rVV10": {"reaction_energy_with_the_by_product_in_the_gas_eV": -1.78}, "notes_on_the_results": {"doubts": ["The search met a form of the layer that lies 0.60 eV below the one that it was given, and its energies count from that.", "Other bonds changed too, or an inhibitor was pushed up, and the energies include that."]}}], "notes_on_the_results": {"doubts": ["A proton of the surface has already moved in the bound state, from which no path was searched, so a barrier from it is an upper limit, and a rate that waits on it a lower one.", "The search met a form of the layer that lies 0.60 eV below the one that it was given, and its energies count from that.", "Other bonds changed too, or an inhibitor was pushed up, and the energies include that."]}}, "SiO₂": {"note": "These take the layer as given, though r²SCAN+rVV10 doesn't show it to stay at 150 or 250 or 350 °C.", "whole_molecule": {"held_by": "bonding of its Hf to the face's O", "shortest_distances_Å": {"its Hf to the face's O": 2.23}, "height_of_its_Hf_above_the_undisturbed_layer's_highest_heavy_atom_Å": -2.6, "bader_charge_of_the_bound_molecule_e": -0.07, "binding_energy_eV": {"r²SCAN+rVV10": -1.26, "rev-vdW-DF2": -1.04, "optB88-vdW": -1.33, "HSE06-D3(BJ)": -1.35, "ωB97M-V": -1.37, "spread": "0.33 eV (26%)"}, "vibrations": "estimated", "desorption": {"log10_prefactor_per_second_at_250_C": 17.6, "log10_rate_constant_per_second": {"r²SCAN+rVV10": [2.3, 5.3, 7.2], "rev-vdW-DF2": [5.0, 7.5, 9.1], "optB88-vdW": [1.5, 6.7], "HSE06-D3(BJ)": [1.3, 4.4, 6.5], "ωB97M-V": [1.0, 4.2, 6.3]}}}, "fastest_reaction_by_r²SCAN+rVV10_at_250_C": {"equation": "O–H* + HfCl₄ → O–HfCl₃* + HCl", "doubts": ["Some of these results are doubtful; see the notes after them."], "sort": "exchange of its Cl with the face's O–H", "lengths_at_its_top_Å": {"O–H, parting": 1.35, "H–Cl, forming": 1.43, "Hf–O, forming": 2.03}, "reaction_energy_with_the_by_product_in_the_gas_eV": {"r²SCAN+rVV10": -0.79, "rev-vdW-DF2": -0.67, "optB88-vdW": -0.93, "HSE06-D3(BJ)": -0.94, "ωB97M-V": -0.95, "spread": "0.28 eV (35%)"}, "desorption_barrier_of_the_by_product_eV": {"r²SCAN+rVV10": 0.34, "rev-vdW-DF2": 0.3, "optB88-vdW": 0.36, "HSE06-D3(BJ)": 0.34, "ωB97M-V": 0.31, "spread": "0.06 eV (18%)"}, "vibrations": "calculated and from the clean face and estimated", "log10_prefactor_per_second_at_250_C": 13.1, "notes_on_the_results": {"doubts": ["Its saddle wasn't followed down to the reactants and the products."]}}, "other_reactions": [{"equation": "O–[C₅H₁₃O₂Si]* + HfCl₄ → O–HfCl₃* + [C₅H₁₃O₂Si]Cl, where the inhibitor's group is in square brackets", "doubts": ["Some of these results are doubtful; see the notes after them."], "r²SCAN+rVV10": {"reaction_energy_with_the_by_product_in_the_gas_eV": -0.08}, "notes_on_the_results": {"doubts": ["Its saddle wasn't followed down to the reactants and the products."]}}]}}, "comparison": {"about": "These are calculated steps on ideal slabs, and no forecast of whether or where a film grows, even where the methods agree. A rule that we built on such steps called 22 of 50 published cases of selective deposition rightly (44%), where always saying “no selectivity” gets 25. What follows comes from the same states as the rates above. The precursor's uptake is how often an empty site gains it for at least a second. Where the bound molecule stays that long, every collision is assumed to count, less any that a calculated saddle before that state turns back. Otherwise it's the collisions times the chance of its likeliest reaction that leaves its central atom there. It has a range where a product can fall back or carry that atom off, or where the whole molecule, if it ignored its neighbours, would fill most sites but leaves within a second, as the further step that uses that state up takes a second or no time. Where r²SCAN+rVV10 has a by-product leave within that second, its calculated exit is the further step, and gives no range. By our own criterion the inhibitor stays where a lone molecule takes the layer's form within 100 s at 100 Pa, and then can't return to the gas within a second. A form that loses an H to a metal, or an acidic one to a bare metallic nitride's N or a metal's adsorbed O (whose hop to the metal is assumed), stays instead unless it's over 0.2 eV uphill in free energy, with that H adsorbed or gone as H₂ at 0.1 Pa, and always where we lack the H's energy. The layer is then taken to be complete, unless heat removes one of its molecules, or takes one over the top of a scission on a metal (other than a β hydrogen's), within a second, which may only thin it, and the precursor then has no rate. Nor has it where a form that wouldn't last crosses such a top, or loses one of two fragments other than H, sooner than it returns to the gas. Otherwise, where no form stays the surface is taken to be clean, though a few molecules may still break there, and where only another form does, whose layer wasn't calculated, the precursor has no rate. A layer is full by our own cut-off on what a further molecule gains, and a missing molecule's site is as it was before the inhibitor came. Further bonds, cross-links and reactions of a molecule's leftover ligands are left out, and only a few sorts of loss were searched. A form that has given off a by-product is assumed not to return, though on a hydroxylated oxide it might, by taking a neighbouring OH's proton.", "the_inhibitor's_fate": {"oxidised Co": {"r²SCAN+rVV10": ["stays", "stays", "stays"], "rev-vdW-DF2": ["stays", "stays", "thins or decomposes"], "optB88-vdW": ["stays", "stays", "stays"], "HSE06-D3(BJ)": ["stays", "stays", "stays"]}, "SiO₂": {"r²SCAN+rVV10": ["reacts too slowly to stay", "reacts too slowly to stay", "reacts too slowly to stay"], "rev-vdW-DF2": ["reacts too slowly to stay", "reacts too slowly to stay", "reacts too slowly to stay"], "optB88-vdW": ["reacts too slowly to stay", "stays", "stays"], "HSE06-D3(BJ)": ["reacts too slowly to stay", "reacts too slowly to stay", "reacts too slowly to stay"], "ωB97M-V": ["reacts too slowly to stay", "reacts too slowly to stay", "reacts too slowly to stay"]}}, "log10_of_the_precursor's_uptake_on_oxidised Co_over_that_on_SiO₂": {"without the inhibitor": {"r²SCAN+rVV10": [0.0, 0.0, 0.0], "rev-vdW-DF2": [0.1, 0.4, 1.0], "optB88-vdW": [0.0, 0.0, 0.1], "HSE06-D3(BJ)": [0.0, 0.0, 0.0], "spread": [0.1, 0.4, 1.0]}}, "at_250_C": {"without the inhibitor": "By r²SCAN+rVV10, on oxidised Co the precursor binds by 3.0 eV and stays, and is assumed to be taken up at every collision, which is an upper limit, as any barrier on its way in is left out. On oxidised Co the face has to rearrange to reach its bound state. On SiO₂ the precursor is taken up by reacting (O–H* + HfCl₄ → O–HfCl₃* + HCl), at about 10^4 s⁻¹. Its calculated uptake is within tenfold on the two by all 4 methods. It's over 1 s⁻¹ on both by all 4 methods."}}}